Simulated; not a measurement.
{"formula": "Zr6NiSb2", "space_group": "P-62m", "property": "electric field gradients and quadrupole couplings", "method": {"name": "r²SCAN", "program": "our DFT code", "known_error": "In our tests on 74 crystals, 83 quadrupole couplings of various elements lay typically 10% from the measured ones, and within 25% four times in five, though small ones can be far off."}, "notes": ["The gradients are for atoms at rest. Vzz is the tensor's principal value of largest size. A coupling is the size of eQVzz/h, for the isotope's tabulated quadrupole moment Q (Stone, IAEA, INDC(NDS)-0833, 2021). A site's number counts its element's sites in the structure's order.", "Spin–orbit coupling is left out, which can move the gradients at and beside Sb. In our tests it moved some heavy elements' by next to nothing, and Bi's in Bi₂Se₃ by over half.", "The gradient at Ni is less sure than the known error says. In our repeats of gradients over 0.3 × 10²¹ V/m² that passed our other checks, our DFT code's and VASP's sizes differed by over a quarter at 17 of 48 sites of Ni and 12 of 44 of Ir, against 4% of all others."], "caution": "Some of these results are doubtful; see the notes after them.", "values": {"sites": {"Zr1": {"Vzz_1e21_V_per_m2": 5.46, "asymmetry": 0.73, "isotope": "91Zr", "quadrupole_coupling_size_MHz": 23.2, "highest_NQR_line_MHz": 6.43}, "Zr2": {"Vzz_1e21_V_per_m2": -3.71, "asymmetry": 0.5, "isotope": "91Zr", "quadrupole_coupling_size_MHz": 15.8, "highest_NQR_line_MHz": 4.53}, "Ni": {"Vzz_1e21_V_per_m2": 6.68, "asymmetry": 0.0, "isotope": "61Ni", "quadrupole_coupling_size_MHz": 26.2, "highest_NQR_line_MHz": 13.1}, "Sb": {"Vzz_1e21_V_per_m2": 1.7, "asymmetry": 0.0, "Vzz_axis": "along c", "isotope": "121Sb", "quadrupole_coupling_size_MHz": 22.4, "highest_NQR_line_MHz": 6.71}}}, "structure": {"cell": {"a": 7.768, "c": 3.679}, "sites": [["Zr", "3f", 0.4032, 0, 0], ["Zr", "3g", 0.7603, 0, 0.5], ["Ni", "1a", 0, 0, 0], ["Sb", "2d", "1/3", "2/3", 0.5]], "relaxed_in": "r²SCAN", "starting_structure": "a calculated one from the Materials Project"}, "ground_state": {"method": "r²SCAN", "program": "our DFT code", "energy_above_hull_meV_per_atom": 0, "magnetic_order": "none"}, "notes_on_the_results": {"notes": ["By Löwdin's projections, Sb's p orbital along the axis of Vzz holds 1.23 electrons, and the two across it 1.27 each on average. These counts move charge from anions to cations, so they compare only between sites with like neighbours, and to about 0.03 electron. In our tests an imbalance of under 0.2 electron followed the gradient poorly.", "At Zr1, Zr2 and Ni, a coarser mesh of k-points may change the gradient by up to a quarter, or by 0.04 × 10²¹ V/m² where it is small."]}, "run_times": {"this_property": ["Our DFT code, r²SCAN single point with electric field gradients (9 atoms, 2,662 k-points): 27 s on 16 vCPUs (AMD EPYC).", "Our DFT code, r²SCAN single point with electric field gradients (9 atoms, 1,088 k-points): 53 s on 4 vCPUs (AMD EPYC).", "Our DFT code, r²SCAN single point (9 atoms, 686 k-points): 46 s on 4 vCPUs (AMD EPYC).", "Together these used 14 vCPU-minutes."]}}